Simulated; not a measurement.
{"formula": "MnGa2I8", "space_group": "C2/m", "property": "effective masses", "method": {"name": "r²SCAN+U+rVV10 without spin–orbit coupling or phonons, as the bare bands' conductivity masses, averaged over each edge's carriers at 300 K", "program": "The DFT code and BoltzTraP2 26.3.1"}, "notes": ["A carrier's mass is the harmonic mean over directions.", "The distance to the next band is the least at one k-point, among the states within 0.1 eV of the edge.", "Spin–orbit coupling on its heavy atoms can change the masses markedly.", "The moments are held in their order, which a real crystal may have lost at 300 K. Another order, even of nearly the same energy, can halve or double a heavy mass.", "These masses can depend strongly on the U, and with the same U two codes differed by a quarter in one of our tests. Real carriers in such a crystal may hop as small polarons, which are left out.", "The remaining notes are on the crystal's structure and ground state.", "In our tests on five chlorides and bromides, the gap in r²SCAN with a U was up to 1.5 eV too narrow.", "With spin–orbit coupling a gap in r²SCAN+U+rVV10 is usually too narrow, so it needn't be nearer the real one than the gap without.", "r²SCAN+U+rVV10 can choose the wrong magnetic order, or give one to a crystal that really has none."], "caution": "Some of these results are doubtful; see the notes after them.", "structure": {"cell": {"a": 14.49, "b": 8.666, "c": 6.838, "beta": 91.9}, "sites": [["Mn", "2a", 0, 0, 0], ["Ga", "4i", 0.1745, 0, 0.6169], ["I", "4i", 0.1751, 0, 0.2418], ["I", "4i", 0.3402, 0, 0.7383], ["I", "8j", 0.083, 0.2311, 0.7559]], "relaxed_in": "r²SCAN+U+rVV10 (U = 1.7 eV on Mn)", "starting_structure": "a calculated one from the Alexandria database"}, "values": {"electron_mass_mₑ": 0.61, "electron_masses_by_direction_mₑ": {"along a": 0.39, "along b": 0.54, "along c": 2.2}, "electron_density_of_states_mass_mₑ": 0.93, "effective_density_of_conduction_states_at_300_K_per_cm3": 2.3e+19, "distance_to_the_next_conduction_band_of_its_spin_eV": 0.49, "hole_mass_mₑ": 4.0, "hole_masses_by_direction_mₑ": {"along b": 2.4, "at 20° from [10−1]": 4.9, "at 20° from [101]": 8.0}, "hole_density_of_states_mass_mₑ": 6.6, "effective_density_of_valence_states_at_300_K_per_cm3": 4.3e+20, "distance_to_the_next_valence_band_of_its_spin_eV": 0.0}, "ground_state": {"method": "r²SCAN+U+rVV10", "program": "dft", "energy_above_hull_meV_per_atom": 6, "magnetic_order": "antiferromagnetic"}, "notes_on_the_results": {"notes": ["The magnetic cell is twice as large as the crystal's primitive cell. That folds the bands, so the next band can be the same one, brought from another wavevector.", "The remaining notes are on the crystal's structure and ground state.", "The crystal's relaxation moved far from the starting structure.", "The ground state's band edges weren't searched for again with spin–orbit coupling, so its gap with that may be too wide."], "on_the_method": {"known_error": "We have no test on magnets or on bands as narrow as its holes', whose masses depend strongly on the functional and the U, and whose real carriers often hop as small polarons."}}, "run_times": {"this_property": ["r²SCAN+U+rVV10 single point with band energies, 7 runs (22 atoms, 45 k-points, spin-polarised): from 44 s (bands at 2 k-points) to 12 min (bands at 320 k-points) on 16 vCPUs (Intel Xeon), summing to 38 min.", "BoltzTraP2, band interpolation and Boltzmann transport (22 atoms, 28 bands, 565 irreducible k-points): 13 s on 4 vCPUs (AMD EPYC).", "Together these used 10 vCPU-hours."]}}